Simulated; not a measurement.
{"formula": "Tl3(HSeO4)(SeO4)", "space_group": "Cm", "property": "effective masses", "method": {"name": "r²SCAN without spin–orbit coupling or phonons, as the bare bands' conductivity masses, averaged over each edge's carriers at 300 K", "program": "The DFT code and BoltzTraP2 26.3.1", "known_error": "Without spin–orbit coupling, masses in compounds of Tl, Pb, Bi, Po or At can be far off, and in our tests on two lead chalcogenides were about four times the measured ones or more."}, "notes": ["A carrier's mass is the harmonic mean over directions.", "The distance to the next band is the least at one k-point, among the states within 0.1 eV of the edge.", "Spin–orbit coupling on its heavy atoms can change the masses markedly.", "Coordinates of k are in the reciprocal axes of the conventional cell.", "The remaining notes are on the crystal's structure and ground state.", "The gap in r²SCAN is typically 20 to 30% too narrow, by our tests.", "With spin–orbit coupling a gap in r²SCAN is usually too narrow, so it needn't be nearer the real one than the gap without."], "structure": {"cell": {"a": 10.385, "b": 5.997, "c": 8.216, "beta": 113.03}, "sites": [["Tl", "2a", 0, 0, 0], ["Tl", "2a", 0.1974, 0, 0.5825], ["Tl", "2a", 0.3905, 0, 0.201], ["H", "2a", 0.6663, 0, 0.5976], ["Se", "2a", 0.6211, 0, 0.8419], ["Se", "2a", 0.7773, 0, 0.3695], ["O", "2a", 0.4746, 0, 0.8694], ["O", "2a", 0.5723, 0, 0.6127], ["O", "2a", 0.8114, 0, 0.5856], ["O", "2a", 0.9224, 0, 0.3341], ["O", "4b", 0.1847, 0.2732, 0.2855], ["O", "4b", 0.2133, 0.2728, 0.9104]], "relaxed_in": "r²SCAN", "starting_structure": "a guess, made by putting other elements into another crystal's structure, and relaxing or resizing it with learned potentials"}, "values": {"electron_mass_mₑ": 1.6, "electron_masses_by_direction_mₑ": {"at 9° from the normal to the ab plane": 1.1, "along b": 1.4, "at 9° from a": 3.3}, "electron_density_of_states_mass_mₑ": 2.5, "effective_density_of_conduction_states_at_300_K_per_cm3": 9.7e+19, "conduction_bottom_at": "near k = (0.17, 0, −0.5)", "distance_to_the_next_conduction_band_eV": 0.3, "hole_mass_mₑ": 2.8, "hole_masses_by_direction_mₑ": {"at 2° from the normal to the bc plane": 2.1, "along b": 3.0, "at 2° from c": 4.1}, "hole_density_of_states_mass_mₑ": 7.8, "effective_density_of_valence_states_at_300_K_per_cm3": 5.5e+20, "valence_top_at": "near k = (1, 0.17, 0)", "distance_to_the_next_valence_band_eV": 0.24}, "ground_state": {"method": "r²SCAN", "program": "dft", "energy_above_hull_meV_per_atom": 5, "magnetic_order": "none"}, "run_times": {"this_property": ["r²SCAN single point with band energies, 5 runs (14 atoms, 48 k-points): from 4 s (bands at 69 k-points) to 41 s (bands at 320 k-points) on 16 vCPUs, summing to 91 s.", "r²SCAN single point with band energies (14 atoms, 48 k-points, bands at 1 k-point): 5 s on 4 vCPUs (AMD EPYC).", "BoltzTraP2, band interpolation and Boltzmann transport (14 atoms, 5 bands, 561 irreducible k-points): 6 s on 4 vCPUs (AMD EPYC).", "Together these used 25 vCPU-minutes."]}}